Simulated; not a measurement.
{"formula": "LaCoIr2Al4", "space_group": "R-3m", "property": "Mössbauer parameters", "of": {"nucleus": "193Ir"}, "method": {"name": "r²SCAN", "program": "dft", "known_error": "These runs use the DFT code's usual PAW data, as the ground state did."}, "notes": ["The hyperfine field rests on the calculated magnetic order, leaves out its orbital and dipolar parts, which can be as large, and isn't given as a value. It has hardly been tested at this nucleus, and may be several times off.", "Spin–orbit coupling is left out, which can move the gradients at and beside Ir. In our tests it moved some heavy elements' by next to nothing, and Bi's in Bi₂Se₃ by over half.", "The gradients are those of the magnetic state, whose order, uneven filling of the orbitals or slight distortion can give a site a gradient or an asymmetry that the structure's symmetry forbids.", "The remaining notes are on the crystal's structure and ground state.", "r²SCAN puts the magnetic metals Cr, Fe and Co too low in energy beside many of their compounds, so one that has been made can seem unstable, most of all where that element is among its competing phases."], "caution": "The crystal's structure or ground state is in some doubt; see the notes after the results.", "values": {"sites": {"Ir": {"isomer_shift_mm_per_s": 0.7, "quadrupole_splitting_mm_per_s": -0.09, "contact_hyperfine_field_T": null}}}, "structure": {"cell": {"a": 4.171, "c": 26.935}, "sites": [["La", "3a", 0, 0, 0], ["Co", "3b", 0, 0, 0.5], ["Ir", "6c", 0, 0, 0.2299], ["Al", "6c", 0, 0, 0.1354], ["Al", "6c", 0, 0, 0.4114]], "relaxed_in": "r²SCAN", "starting_structure": "a calculated one from the Alexandria database"}, "ground_state": {"method": "r²SCAN", "program": "dft", "energy_above_hull_meV_per_atom": 53, "magnetic_order": "antiferromagnetic"}, "notes_on_the_results": {"notes": ["The parameters are for atoms at rest. Velocities are for the γ ray of 73 keV. The splitting has the sign of eQVzz, for the ground level's tabulated quadrupole moment Q of +751 mb (Stone, IAEA, INDC(NDS)-0833, 2021).", "At Ir, a coarser mesh of k-points changes the quadrupole splitting by 0.04 mm/s.", "So its gradient, in 10²¹ V/m², isn't given as a value: Vzz = −0.55 along c (towards a neighbouring Al) and η = 0.", "At Ir the calculation gives a contact hyperfine field of size 14.6 T.", "By Löwdin's projections in the DFT code, Ir's d orbitals hold 8.22 electrons, and dxy + dx²−y² − (dxz + dyz)/2 − dz² is −0.01, with z along the axis of Vzz. These counts move charge from anions to cations, so they compare only between sites with like neighbours, and to about 0.03 electron. A positive imbalance makes Vzz more positive, but uneven p orbitals, which aren't counted, often outweigh it.", "The isomer shift is against Ir metal, from the density at the nucleus by a straight line that is fitted to the measured shifts of 7 sites. So few sites make the known error itself unsure, and five of them are complex ions, which we calculated in salts of our own choice.", "The remaining notes are on the crystal's structure and ground state.", "DFT often gives a metal weak moments that the real one lacks, so this one's may not be real."]}, "run_times": {"this_property": ["r²SCAN single point with electric field gradients (16 atoms, 675 k-points, spin-polarised): 2.0 min on 16 vCPUs (Intel Xeon).", "r²SCAN single point with electric field gradients on a coarser k-mesh as a check (16 atoms, 361 k-points, spin-polarised): 2.8 min on 4 vCPUs (Intel Xeon).", "r²SCAN single point (16 atoms, 361 k-points, spin-polarised): 47 s on 16 vCPUs (AMD EPYC).", "Together these used 55 vCPU-minutes."]}}